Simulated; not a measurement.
{"material": "amorphous Ge₂₂Se₆₆S₇Te₅", "nominal_atomic_percent": {"Ge": 22.0, "S": 7.0, "Se": 66.0, "Te": 5.0}, "how_its_cells_were_made": "A learned potential (a NEP) cooled 6 melts of about 100 atoms (starting temperature 1200 K) at 0.7 K/ps, under 0.3 GPa, and another, PET-MAD, annealed them. VASP, in r²SCAN+rVV10 without spin, then relaxed each glass's atoms and volume at 0 K. The melts were cooled under a load, which was chosen to bring six trial glasses near their measured densities. So fast a quench leaves more disorder than a real glass has, and the composition may really crystallise or unmix.", "cell": "Number 4 of 6. One cell's values scatter about the glass's.", "atoms_in_the_cell": {"Ge": 22, "S": 7, "Se": 66, "Te": 5}, "structure": {"method": "A learned potential's quench, last relaxed in r²SCAN+rVV10 by our DFT code.", "cubic_cell_side_angstrom": 14.671, "positions_angstrom": {"Ge": [[3.53, 9.94, 13.97], [9.15, 3.97, 14.19], [13.79, 0.63, 0.14], [2.46, 14.61, 6.61], [12.42, 6.53, 3.08], [7.58, 4.47, 10.91], [7.65, 10.5, 5.93], [11.35, 4.39, 5.72], [14.55, 13.82, 11.59], [8.21, 12.67, 11.02], [8.49, 13.93, 6.56], [7.43, 1.58, 0.32], [3.37, 6.37, 0.06], [10.4, 9.77, 3.87], [8.67, 9.69, 13.0], [5.59, 10.24, 11.04], [4.73, 3.21, 13.1], [11.39, 7.51, 11.84], [1.52, 11.33, 5.06], [8.47, 12.96, 14.49], [10.65, 5.53, 9.08], [9.65, 1.92, 5.87]], "S": [[14.25, 13.36, 13.77], [7.28, 13.71, 12.75], [8.4, 5.5, 12.72], [9.57, 3.69, 4.54], [4.71, 11.38, 12.75], [2.04, 9.45, 3.64], [1.4, 9.73, 6.81]], "Se": [[13.51, 13.96, 5.03], [11.64, 2.49, 7.1], [1.22, 12.74, 7.21], [1.7, 6.66, 9.36], [2.33, 8.74, 12.31], [3.28, 14.51, 4.39], [1.02, 7.73, 5.84], [6.88, 8.48, 11.99], [14.33, 12.19, 3.72], [2.38, 3.0, 12.7], [10.8, 13.34, 14.13], [10.78, 11.91, 2.97], [9.28, 3.61, 9.49], [9.07, 1.8, 13.26], [1.45, 6.84, 13.42], [6.51, 11.87, 9.61], [13.9, 6.89, 1.27], [13.06, 12.26, 10.56], [10.14, 13.23, 8.16], [12.83, 5.04, 9.89], [1.16, 1.29, 1.2], [6.57, 12.62, 6.18], [13.5, 8.59, 11.39], [7.76, 14.3, 1.64], [6.02, 2.65, 11.11], [13.28, 4.76, 4.39], [7.7, 1.43, 7.14], [5.27, 5.43, 13.67], [5.14, 1.35, 14.52], [2.21, 13.43, 11.13], [9.79, 14.58, 4.67], [7.86, 10.74, 0.29], [6.28, 6.19, 9.8], [13.35, 10.69, 12.35], [9.89, 7.56, 10.0], [3.99, 9.04, 9.73], [9.37, 14.44, 10.01], [8.56, 8.48, 3.1], [4.23, 0.14, 8.23], [3.67, 12.2, 4.35], [14.0, 1.42, 11.12], [2.59, 5.12, 1.94], [4.5, 8.35, 0.78], [2.6, 4.56, 9.8], [2.1, 3.04, 4.83], [0.03, 6.68, 7.69], [10.01, 10.53, 6.1], [13.61, 1.16, 3.65], [4.25, 5.78, 6.45], [12.13, 0.66, 1.84], [10.31, 8.18, 13.83], [2.11, 0.91, 13.71], [7.8, 3.64, 1.44], [10.84, 6.37, 6.88], [12.24, 5.28, 12.17], [4.3, 3.73, 5.22], [10.27, 6.0, 2.18], [12.82, 1.98, 13.09], [2.87, 0.77, 10.02], [1.26, 2.03, 6.75], [7.02, 10.17, 3.66], [11.23, 4.85, 0.31], [9.85, 11.03, 11.47], [2.46, 11.61, 0.56], [12.47, 8.63, 4.17], [7.05, 8.71, 7.31]], "Te": [[4.91, 4.42, 8.54], [0.89, 9.95, 1.63], [11.71, 11.32, 0.67], [4.54, 9.33, 7.24], [0.3, 4.58, 0.99]]}}, "density": {"method": "The volume that VASP's r²SCAN+rVV10 gave after the learned potential's quench.", "known_error": "It was about 4% under the measured density in 32 chalcogenide glasses and films.", "g_per_cm3": 4.03}, "thermal_conductivity": {"method": "Calculated by the harmonic theory of Allen and Feldman, in r²SCAN+rVV10 without spin, by our plane-wave PAW DFT code. That relaxed the cell's atoms again at its volume, to 0.003 eV/Å, and found its force constants by perturbation theory, at 300 eV and Γ. They were interpolated to 4×4×4 wavevectors, with the long-ranged forces of the Born charges. A mode's diffusivity sums its couplings to the others by the heat flux, and we gave that sum's delta function a Gaussian's standard deviation of 0.4 meV, which is four spacings of the lower half of the modes. The modes have Bose–Einstein statistics, and the structure is frozen at every temperature. Anharmonicity, the long free paths of sound waves, any electrons' heat and a film's interfaces are left out.", "known_error": "It usually reads low, and it failed its check on changes. For about 35 chalcogenide glasses and films at room temperature, it gave a median of about 0.75 of the measured value, and 0.6 to 1.15 for eight in ten. Most bulk selenides read about 0.7, as did Ge₂Sb₂Te₅, the best-measured film, while one laboratory's films and two Te-rich glasses mostly read high. It followed the changes among bulk Ge–Ga–Se glasses, but among like tellurides it did worse than assuming none. Other temperatures are unchecked, and many such glasses soften or crystallise below 600 K.", "at_300_k_w_per_m_k": 0.129, "along_x_y_and_z_at_300_k_w_per_m_k": [0.112, 0.144, 0.13], "by_temperature_w_per_m_k": {"100 K": 0.116, "150 K": 0.123, "200 K": 0.126, "250 K": 0.128, "300 K": 0.129, "400 K": 0.13, "500 K": 0.13, "600 K": 0.131}}, "dielectric_response": {"method": "Perturbation theory in r²SCAN+rVV10 by our DFT code, on one shifted k-point, with the ions' part from the harmonic modes at Γ. One soft mode can dominate that part in a cell.", "known_error": "These weren't checked against measurements, and defect levels in a quenched cell's gap can inflate them. In 99 chalcogenide cells the electronic constant was a median 6% above that of a method in VASP, and the static one 9%.", "electronic_dielectric_constant": 6.49, "static_dielectric_constant": 8.74, "mean_born_charges_e": {"Ge": 2.48, "S": -1.57, "Se": -0.72, "Te": 0.86}}, "run_times": ["r²SCAN+rVV10 relaxation, perturbation theory with a field and Allen–Feldman sums in our DFT code (100 atoms): 1,059 s on 16 vCPUs (AMD EPYC)."]}